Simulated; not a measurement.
{"formula": "BaCu2O2", "space_group": "I4_1/amd", "property": "point defect", "of": {"defect": "Cu vacancy"}, "method": {"name": "r²SCAN supercell at one k-point, searched from several starting structures in PBEsol, corrected for its size, and set against HSE06's band edges", "program": "VASP 6.6.1, with our DFT code for the band edges and the permittivity, and pydefect 0.10.1 for the correction", "known_error": "This sort of defect wasn't checked systematically, but donors' levels deeper than 0.1 eV were 0.4 eV from measured ones on average, and anion vacancies' 0.6 eV, and localised holes were up to 0.8 eV too deep; formation energies were 0.5 eV off for Schottky and Frenkel pairs, nearly all in halides, and a like calculation of neutral oxygen vacancies was 0.8 eV off."}, "notes": ["Charges from +1 to −1 were calculated, in a supercell of 50 atoms whose images lie 10.0 Å apart. There, at one mean-value k-point, away from Γ, VASP relaxed eight defect structures with PBEsol, and then, with r²SCAN, the best at each charge that the defect held. A relaxation stops, often at its first step in the second functional, once it is predicted to gain under 4 meV more in the first or 8 meV in the second, and that gain is counted. One that runs out of steps may have up to 50 meV left. The size correction (after Kumagai and Oba) uses a static permittivity of 11.0 to 16.5 by axis.", "The remaining notes are on the crystal's structure and ground state.", "r²SCAN puts Cu's and Ag's filled d levels too high, so such a compound's gap is typically 0.8 to 1.5 eV too narrow, and can close."], "caution": "Some of these results are doubtful; see the notes after them.", "structure": {"origin_choice": 2, "cell": {"a": 5.729, "c": 10.033}, "sites": [["Ba", "4a", 0, 0.75, 0.125], ["Cu", "8d", 0, 0, 0.5], ["O", "8e", 0, 0.25, 0.1372]], "relaxed_in": "r²SCAN", "starting_structure": "a measured one from the Crystallography Open Database"}, "values": {"host_band_gap_eV": 2.58, "stable_charges": [0, -1], "further_charges_may_be_stable": true, "transition_levels": [{"charges": "0/-1", "above_valence_band_eV": 0.52, "below_conduction_band_eV": 2.07, "kind": "hole localised at the defect"}], "formation_energy_with_fermi_level_at_valence_band_top_eV": {"+1": 2.33, "0": 1.56, "-1": 2.08}, "formation_energy_with_fermi_level_in_mid_gap_eV": 0.78, "growth_for_these_energies": {"favours_the_defect": "most", "chemical_potentials_from_elements_at_0_K_eV": {"Cu": -0.02}, "in_equilibrium_with": ["solid BaCuO₂ from the Materials Project"]}, "opposite_growth": {"chemical_potentials_from_elements_at_0_K_eV": {"Cu": 0.0}, "in_equilibrium_with": ["elemental Cu"], "adds_to_formation_energy_eV": 0.02}, "unpaired_electrons": {"0": 1, "-1": 0}}, "ground_state": {"method": "r²SCAN", "program": "our DFT code", "energy_above_hull_meV_per_atom": 0, "magnetic_order": "none"}, "notes_on_the_results": {"notes": ["Aligned by the mean electrostatic potential, HSE06's valence-band top lies 0.84 eV below r²SCAN's, and its conduction-band bottom 0.18 eV above r²SCAN's, whose gap is 1.56 eV with the supercell's settings. Unless it is said below, a deep level stays put while those edges move, so its depth changes by that edge's shift.", "At the level (0/−1) the hole is localised on a pair of Cu that were 3.05 Å apart. Its energy is taken from the orbital that it empties, in the distorted cell with that orbital filled, since r²SCAN would spread it out, and moves with the valence-band top from r²SCAN to HSE06. In our tests holes that spread this far over their neighbours came out 0.2 to 0.3 eV too deep in a cell of the usual size. It isn't known whether the defect can turn positive, since no starting structure put a second hole into the first one's distortion.", "At a charge of −1, its 2 nearest O (at first 1.83 Å away) move about 0.3 Å outwards. At a charge of 0 the defect has the localised hole. It is shared by two Cu, which close from 3.05 to 2.70 Å and hold 32% and 24% of its orbital.", "At a charge of +1 it or the atoms near it can rearrange, but the best such structure that was found misses being stable by 0.78 eV where it comes nearest: one O atom nearby moves 1.0 Å towards the site, and then has 1 O at 1.59 Å and 1 Cu at 1.86 Å, while one other O atom moves 1.0 Å towards the site.", "The following capture's numbers are only for information, and aren't settled, since the carrier is loosely trapped, and in GaN such a one's emission came out 0.8 eV too low. At a charge of 0 the defect can capture an electron from the conduction-band bottom, which frees 2.07 eV. The atoms then move, by 3.3 amu^½ Å in mass-weighted distance, and give 0.41 eV to phonons, so the emission peaks at 1.66 eV. Of that relaxation, 0.22 eV is the correction for the cell's size, mostly for the ions' polarisation beyond it. The motion and its forces are only those within the cell. By the forces that set off that motion, the phonons' mean energy is 33 meV, and so the Huang–Rhys factor is 12. That makes the band 0.27 eV wide at half its height in the cold, and 0.36 eV at 300 K. The two states' parabolas cross 1.7 eV up, which is the classical barrier to capture without light. Any error in HSE06's gap passes into these energies.", "O₂ is taken as no richer than at 1000 K and 1 bar, and all else is at 0 K. With the Fermi level less than 0.51 eV below the conduction-band bottom its energy is below zero, so it would form until it had pushed the Fermi level back.", "Only the nearest neighbours are listed, so longer bonds may be left out. HSE06 often makes so wide a gap too narrow, by a few tenths of an eV or, in the widest, by over 2 eV, so levels may lie further from one edge or both than is given, and one just inside the true gap may be missed. The edges' error also passes into the formation energies of charged states, and of those with a shallow or localised carrier."]}, "run_times": {"this_property": ["Our DFT code, r²SCAN single point (10 atoms, 75 k-points): 9 s on 4 vCPUs (Intel Xeon Platinum 8259CL).", "Our DFT code, HSE06 single point (10 atoms, 75 k-points): 19 s on 16 vCPUs (AMD EPYC).", "Our DFT code, r²SCAN single point with band energies (10 atoms, 5×5×5 k-mesh, bands at 4 k-points): 8 s on 4 vCPUs (AMD EPYC).", "Our DFT code, r²SCAN DFPT Γ-point phonons, permittivity and Born charges with their ground state (10 atoms, 5×5×5 k-mesh, 5×5×5 k-mesh for the density and further k-points of its own for the field's response): 31 s on 16 vCPUs (AMD EPYC).", "pydefect, finite-size charge corrections, 10 runs: 2 to 4 s each on 4 vCPUs (AMD EPYC), summing to 25 s.", "Its runs, timed or not, include those on the perfect crystal, and any on an element, but not those behind its hull of competing phases."]}}